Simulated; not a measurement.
{"formula": "Ba5Bi2O2", "space_group": "P4/mmm", "property": "spin–orbit splittings at the band edges", "method": {"name": "r²SCAN with spin–orbit coupling", "program": "dft", "known_error": "In our tests on 11 semiconductors with no atom heavier than tellurium, r²SCAN's split-off energies were typically 5% under the measured ones (in Carrier and Wei, arXiv:cond-mat/0403409), while its gaps are usually too narrow, and its spin splittings have had only one test against measurement (Sakano et al., arXiv:1205.3005)."}, "notes": ["The bands, and so the gap, were made self-consistent with spin–orbit coupling, with no atom moved.", "The remaining notes are on the crystal's structure and ground state.", "Without spin–orbit coupling, the gap in r²SCAN+rVV10 of a compound of Pb, Bi or Po can be far wider than the real one, as it is in PbTe and Bi₂Te₃.", "With spin–orbit coupling a gap in r²SCAN+rVV10 is usually too narrow, so it needn't be nearer the real one than the gap without."], "values": {"r²SCAN_gap_without_the_coupling_eV": 0.51, "r²SCAN_gap_with_the_coupling_eV": 0.0}, "structure": {"cell": {"a": 5.362, "c": 10.604}, "sites": [["Ba", "1a", 0, 0, 0], ["Ba", "4i", 0, 0.5, 0.2801], ["Bi", "1c", 0.5, 0.5, 0], ["Bi", "1d", 0.5, 0.5, 0.5], ["O", "2g", 0, 0, 0.2409]], "relaxed_in": "r²SCAN+rVV10", "starting_structure": "a calculated one from the Alexandria database"}, "ground_state": {"method": "r²SCAN+rVV10", "program": "dft", "energy_above_hull_meV_per_atom": 42, "magnetic_order": "none"}, "notes_on_the_results": {"notes": ["With the coupling any gap is under 0.05 eV in this functional, so there are no band edges to tell of.", "HSE06 with the coupling keeps a gap, of 0.15 eV."]}, "run_times": {"this_property": ["r²SCAN single point, 2 runs (9 atoms): 5 s (36 k-points) and 9 s (128 k-points) on 4 vCPUs (AMD EPYC).", "r²SCAN single point with band energies, 2 runs (9 atoms, 64 k-points): 4 s (bands at 3 k-points) and 17 s (bands at 63 k-points) on 4 vCPUs (AMD EPYC).", "r²SCAN+SOC single point with band energies (9 atoms, 75 k-points, with a search for the band edges over many further k-points): 1.8 min on 16 vCPUs (AMD EPYC).", "Together these used 31 vCPU-minutes."]}}